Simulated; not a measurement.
{"formula": "In(SeO3)(OH)", "space_group": "P-1", "property": "effective masses", "method": {"name": "r²SCAN without spin–orbit coupling or phonons, as the bare bands' conductivity masses, averaged over each edge's carriers at 300 K", "program": "The DFT code and BoltzTraP2 26.3.1", "known_error": "We have no test on bands as narrow as its holes', whose masses depend strongly on the functional, and whose real carriers often hop as small polarons, while in our tests the electrons' masses of 12 semiconductors were 8% off HSE06's."}, "notes": ["A carrier's mass is the harmonic mean over directions.", "The distance to the next band is the least at one k-point, among the states within 0.1 eV of the edge.", "A density-of-states mass gives the effective density of states at 300 K, and can lie under the conductivity mass where a band isn't parabolic.", "The remaining notes are on the crystal's structure and ground state.", "The gap in r²SCAN is typically 20 to 30% too narrow, by our tests."], "caution": "The crystal's structure or ground state is in some doubt; see the notes after the results.", "values": {"electron_mass_mₑ": 1.5, "electron_masses_by_direction_mₑ": {"at 21° from the normal to the bc plane": 1.0, "at 14° from the normal to the ac plane": 1.3, "at 13° from c": 4.5}, "electron_density_of_states_mass_mₑ": 2.1, "effective_density_of_conduction_states_at_300_K_per_cm3": 7.8e+19, "conduction_bottom_at": "Γ", "distance_to_the_next_conduction_band_eV": 0.23, "hole_mass_mₑ": 5.7, "hole_masses_by_direction_mₑ": {"at 18° from [101]": 4.9, "at 10° from [11−1]": 5.8, "at 25° from [1−1−1]": 6.8}, "hole_density_of_states_mass_mₑ": 4.3, "effective_density_of_valence_states_at_300_K_per_cm3": 2.2e+20, "valence_top_at": "Γ", "distance_to_the_next_valence_band_eV": 0.06}, "structure": {"cell": {"a": 5.686, "b": 8.051, "c": 8.171, "alpha": 87.96, "beta": 79.69, "gamma": 83.1}, "sites": [["In", "2i", 0.1075, 0.0211, 0.1857], ["In", "2i", 0.308, 0.6853, 0.4862], ["H", "2i", 0.1564, 0.2393, 0.3918], ["H", "2i", 0.4873, 0.0792, 0.6972], ["Se", "2i", 0.102, 0.3596, 0.765], ["Se", "2i", 0.4285, 0.7297, 0.8817], ["O", "2i", 0.0082, 0.2146, 0.3598], ["O", "2i", 0.1432, 0.1565, 0.7074], ["O", "2i", 0.151, 0.5647, 0.3056], ["O", "2i", 0.1677, 0.8656, 0.959], ["O", "2i", 0.3269, 0.4367, 0.615], ["O", "2i", 0.3549, 0.8826, 0.3148], ["O", "2i", 0.36, 0.1806, 0.0469], ["O", "2i", 0.4737, 0.7852, 0.678]], "relaxed_in": "r²SCAN", "starting_structure": "a calculated one from the Materials Project"}, "ground_state": {"method": "r²SCAN", "program": "dft", "energy_above_hull_meV_per_atom": 0, "magnetic_order": "none"}, "notes_on_the_results": {"notes": ["The remaining notes are on the crystal's structure and ground state.", "Learned potentials relaxed some other structures of this formula and put them higher, and DFT didn't calculate them, so one may still be lower."]}, "run_times": {"this_property": ["r²SCAN single point with band energies, 6 runs (28 atoms, 32 k-points): from 9 s (bands at 1 k-point) to 49 s (bands at 288 k-points) on 16 vCPUs (AMD EPYC), summing to 3.2 min.", "BoltzTraP2, band interpolation and Boltzmann transport (28 atoms, 6 bands, 604 irreducible k-points): 11 s on 4 vCPUs (AMD EPYC).", "Together these used 52 vCPU-minutes."]}}